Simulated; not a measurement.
{"formula": "Mn3Sc3S8", "space_group": "C2/m", "property": "effective masses", "method": {"name": "r²SCAN without spin–orbit coupling or phonons, as the bare bands' conductivity masses, averaged over each edge's carriers at 300 K", "program": "The DFT code and BoltzTraP2 26.3.1", "known_error": "We have no test on magnets, whose masses depend strongly on the functional."}, "notes": ["A carrier's mass is the harmonic mean over directions.", "The distance to the next band is the least at one k-point, among the states within 0.1 eV of the edge.", "The moments are held in their order, which a real crystal may have lost at 300 K. Another order, even of nearly the same energy, can halve or double a heavy mass.", "The remaining notes are on the crystal's structure and ground state.", "r²SCAN can choose the wrong magnetic order, or give one to a crystal that really has none."], "caution": "Some of these results are doubtful; see the notes after them.", "values": {"electron_mass_mₑ": 2.0, "electron_masses_by_direction_mₑ": {"along b": 1.4, "at 2° from a": 1.5, "at 2° from the normal to the ab plane": 7.8}, "electron_density_of_states_mass_mₑ": 2.6, "effective_density_of_conduction_states_at_300_K_per_cm3": 1.1e+20, "distance_to_the_next_conduction_band_of_its_spin_eV": 1.11, "hole_mass_mₑ": 2.7, "hole_masses_by_direction_mₑ": {"along a": 1.2, "along b": 3.9, "normal to the ab plane": 17}, "hole_density_of_states_mass_mₑ": 3.9, "effective_density_of_valence_states_at_300_K_per_cm3": 1.9e+20, "distance_to_the_next_valence_band_of_its_spin_eV": 0.08}, "structure": {"cell": {"a": 12.965, "b": 7.386, "c": 7.326, "beta": 124.16}, "sites": [["Mn", "2a", 0, 0, 0], ["Mn", "4i", 0.3781, 0, 0.6303], ["Sc", "2c", 0, 0, 0.5], ["Sc", "4e", 0.25, 0.25, 0], ["S", "4i", 0.2391, 0, 0.7471], ["S", "4i", 0.2484, 0, 0.2389], ["S", "8j", 0.0077, 0.2315, 0.7713]], "relaxed_in": "r²SCAN", "starting_structure": "a calculated one from the Alexandria database"}, "ground_state": {"method": "r²SCAN", "program": "dft", "energy_above_hull_meV_per_atom": 22, "magnetic_order": "antiferromagnetic", "kind_of_order_is_decided_in_this_method": false}, "notes_on_the_results": {"notes": ["The gap of these bands, 0.47 eV, is well under HSE06's, 1.02, but HSE06 can overstate the gaps of such compounds, so either may be the nearer.", "The real crystal may be a metal, without these band edges.", "The magnetic cell is twice as large as the crystal's primitive cell. That folds the bands, so the next band can be the same one, brought from another wavevector.", "The remaining notes are on the crystal's structure and ground state.", "The crystal's relaxation began in space group R-3m with 14 atoms in the primitive cell, and didn't keep that symmetry.", "The magnetic order is undecided, since the lowest states are too close to rank with confidence.", "Against the structure on which the magnetic orders were first compared, the lowest one's relaxation strains the crystal by up to 2.0% and shifts atoms by up to 0.10 Å.", "Without a U, the gap in r²SCAN of a compound with moments on an open d shell can be several times too narrow."]}, "run_times": {"this_property": ["r²SCAN single point with band energies, 6 runs (28 atoms, 200 k-points, spin-polarised): from 59 s (bands at 1 k-point) to 3.1 min (bands at 320 k-points) on 16 vCPUs, summing to 14 min.", "BoltzTraP2, band interpolation and Boltzmann transport (28 atoms, 10 bands, 501 irreducible k-points): 5 s on 4 vCPUs (Intel Xeon).", "Together these used 3.8 vCPU-hours."]}}